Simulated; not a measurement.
{"material": "amorphous Ga₀.₉Ti₀.₁O₁.₅₅ on GaN", "family": "amorphous insulators on GaN and silicon carbide", "design": {"channel": "GaN", "host": "Ga", "guest": "Ti", "share": 0.1, "nitrogen": 0}, "what": "one cell of amorphous Ga₀.₉Ti₀.₁O₁.₅₅", "formula": "Ga42Ti5O73", "method": "Quenched from the melt with the learned potential PET-MAD, which also gave the vibrations, and relaxed with its cell in r²SCAN (our DFT code). The gap with vibrations is from one snapshot, so its difference from the gap at rest is noisy. A gap is at Γ. It passes over one filled level for every 20 anions, and up to as many empty ones that are spread over fewer than ten atoms. The optical permittivity is from r²SCAN in VASP.", "check_against_measurements": {"summary": "Barriers for holes were compared with 18 photoemission values from three groups, mostly of simple oxides on GaN. A change of insulator within one group's values was 0.63 eV off, against 1.03 eV for predicting no change, but among the metal oxides alone it was hardly better than predicting no change. Barriers for electrons failed the same check (1.6 eV off, no better than no change), and oxynitrides, the interface's own dipole and the other properties are unchecked.", "properties": {"barrier for holes": {"bar": "missed, with an error in a change of 0.63 eV, where 0.5 was allowed and predicting no change gives 1.03", "least_change_taken_as_resolved": "0.65 eV"}}, "failed": {"barrier for electrons": "an error in a change of 1.63 eV, against a bar of 0.50 and 1.60 for predicting no change"}}, "known_limit": "Against 12 measured cases on GaN and SiC, ten of this method's conduction edges were within about 0.8 eV, as often high as low. MgO's was about 3 eV too low, and that of an oxide of Al and Ti 1.5 eV too high. So a change in the barrier for electrons between insulators was no better than predicting none.", "caveats": ["By our own rule, a cell is partly crystallised if its cations' strongest Bragg peak is over half a perfect crystal's. Glassy ones have 0.15 to 0.4 of it, and some lie between.", "The hybrid's gaps of these glasses can miss those of real films by about 2 eV either way. Silica's is 9.9 eV against a measured 8.9 (Afanas'ev and Stesmans, 2000), and MgO's barriers on GaN are 2.3 eV for holes and 0.1 for electrons, against a measured 1.2 and 2.8 (Supardan and colleagues, 2019)."], "quench_ps": 14.4, "partly_crystallised": false, "density_g_cm3": 4.662, "optical_permittivity_zz": 3.435, "gap_ev": {"r2scan": 2.992, "hse06": 4.122, "dielectric_dependent_pbe0": 5.27, "dielectric_dependent_pbe0_with_vibrations": 4.854}, "cations": {"Ga": {"anions_around": 4.571, "median_bond_angstrom": 1.892}, "Ti": {"anions_around": 5.4, "median_bond_angstrom": 1.947}}, "largest_force_left_ev_angstrom": 0.052, "structure_from_learned_potential": {"lattice_angstrom": [[11.565, 0.0, 0.0], [0.0, 11.565, 0.0], [0.0, 0.0, 11.565]], "sites_fractional": [["O", 0.7935, 0.7819, 0.1327], ["O", 0.6072, 0.8977, 0.7244], ["O", 0.7847, 0.8599, 0.5309], ["O", 0.7639, 0.1425, 0.5704], ["O", 0.307, 0.5287, 0.585], ["Ga", 0.2832, 0.6566, 0.8191], ["Ga", 0.6145, 0.3866, 0.9043], ["O", 0.1501, 0.231, 0.4221], ["O", 0.9354, 0.6391, 0.3816], ["O", 0.6747, 0.6615, 0.7014], ["O", 0.1622, 0.3411, 0.635], ["O", 0.8003, 0.0651, 0.8193], ["Ga", 0.9275, 0.9117, 0.5521], ["O", 0.8122, 0.1645, 0.3291], ["Ga", 0.1713, 0.4974, 0.6748], ["O", 0.0343, 0.4091, 0.0264], ["Ga", 0.74, 0.2158, 0.7165], ["O", 0.1981, 0.1187, 0.6251], ["O", 0.7845, 0.3705, 0.6691], ["Ga", 0.4855, 0.174, 0.8043], ["Ga", 0.877, 0.4249, 0.0697], ["Ti", 0.2493, 0.2407, 0.718], ["Ga", 0.531, 0.1613, 0.2888], ["Ga", 0.9328, 0.9411, 0.8403], ["Ga", 0.1841, 0.6857, 0.0947], ["O", 0.541, 0.7821, 0.5252], ["O", 0.9469, 0.3987, 0.3608], ["O", 0.9664, 0.2695, 0.5549], ["Ga", 0.2757, 0.2847, 0.3327], ["O", 0.6829, 0.4639, 0.3082], ["Ti", 0.6719, 0.9502, 0.8489], ["O", 0.2224, 0.9894, 0.3595], ["O", 0.2952, 0.4621, 0.0502], ["Ga", 0.5939, 0.0358, 0.0541], ["O", 0.1891, 0.3013, 0.2071], ["Ga", 0.0666, 0.3375, 0.8907], ["Ti", 0.1068, 0.8239, 0.6894], ["O", 0.5838, 0.1819, 0.6767], ["O", 0.3643, 0.1542, 0.2936], ["O", 0.0123, 0.7678, 0.5599], ["Ga", 0.8317, 0.1771, 0.9391], ["Ga", 0.0848, 0.9328, 0.0605], ["Ga", 0.9235, 0.6299, 0.5588], ["Ga", 0.1352, 0.0779, 0.4806], ["O", 0.9045, 0.637, 0.7273], ["Ga", 0.3476, 0.4028, 0.9111], ["O", 0.4865, 0.4364, 0.1991], ["O", 0.4737, 0.3002, 0.9068], ["O", 0.8727, 0.5413, 0.1778], ["O", 0.6074, 0.885, 0.9926], ["Ga", 0.032, 0.6352, 0.8429], ["O", 0.2168, 0.2887, 0.8735], ["Ga", 0.6849, 0.4982, 0.6256], ["Ga", 0.1601, 0.425, 0.1265], ["Ga", 0.554, 0.6138, 0.8245], ["O", 0.2648, 0.853, 0.7396], ["O", 0.4289, 0.6008, 0.3571], ["O", 0.4297, 0.7023, 0.7691], ["O", 0.7087, 0.4329, 0.0331], ["O", 0.9792, 0.0365, 0.4623], ["Ga", 0.4309, 0.5511, 0.0973], ["Ga", 0.5238, 0.4503, 0.3692], ["O", 0.9456, 0.2584, 0.8266], ["Ga", 0.9432, 0.3751, 0.6845], ["O", 0.3069, 0.7418, 0.5203], ["O", 0.4928, 0.0389, 0.1734], ["O", 0.5686, 0.0727, 0.8986], ["O", 0.0409, 0.8088, 0.8374], ["O", 0.3365, 0.6862, 0.1335], ["O", 0.0542, 0.785, 0.1114], ["Ga", 0.9088, 0.6852, 0.1032], ["O", 0.3887, 0.2976, 0.6781], ["O", 0.5715, 0.0464, 0.4117], ["O", 0.1617, 0.9244, 0.5566], ["Ga", 0.4385, 0.7231, 0.2561], ["Ga", 0.7969, 0.6846, 0.8336], ["O", 0.3742, 0.3798, 0.4141], ["O", 0.4079, 0.9492, 0.5807], ["Ga", 0.2926, 0.9995, 0.6775], ["O", 0.2266, 0.9729, 0.121], ["O", 0.5513, 0.6738, 0.1546], ["O", 0.0443, 0.4656, 0.7931], ["O", 0.4813, 0.5235, 0.9475], ["O", 0.1647, 0.4954, 0.4017], ["Ga", 0.83, 0.5163, 0.3504], ["Ga", 0.2174, 0.8418, 0.4333], ["O", 0.5677, 0.2672, 0.4065], ["Ga", 0.6586, 0.7497, 0.0637], ["Ga", 0.7837, 0.1749, 0.1816], ["Ga", 0.2922, 0.5974, 0.4413], ["Ga", 0.6131, 0.1634, 0.5173], ["O", 0.9108, 0.6242, 0.9527], ["O", 0.712, 0.2635, 0.8687], ["O", 0.9917, 0.9563, 0.6931], ["Ga", 0.6734, 0.7961, 0.6142], ["Ga", 0.6368, 0.3961, 0.1702], ["O", 0.5528, 0.4685, 0.5332], ["O", 0.9948, 0.0159, 0.9691], ["Ga", 0.8813, 0.1661, 0.4658], ["O", 0.1514, 0.6581, 0.7159], ["O", 0.1911, 0.7187, 0.3385], ["O", 0.6681, 0.6632, 0.9269], ["O", 0.8706, 0.2618, 0.0767], ["O", 0.1089, 0.5698, 0.1741], ["Ga", 0.4961, 0.916, 0.4501], ["Ti", 0.3285, 0.0059, 0.2354], ["O", 0.6289, 0.2345, 0.1772], ["O", 0.7515, 0.0737, 0.0612], ["O", 0.3448, 0.1043, 0.7858], ["Ga", 0.4076, 0.7903, 0.6335], ["O", 0.7846, 0.5585, 0.5122], ["O", 0.0164, 0.4922, 0.5773], ["Ga", 0.0763, 0.6071, 0.3259], ["Ga", 0.4098, 0.4093, 0.5724], ["Ti", 0.0592, 0.3697, 0.4598], ["O", 0.5999, 0.4701, 0.7679], ["O", 0.2901, 0.4977, 0.7988], ["O", 0.1783, 0.6587, 0.9389], ["O", 0.4105, 0.8698, 0.3157], ["O", 0.8026, 0.8457, 0.8519]]}, "structure_after_r2scan": {"lattice_angstrom": [[11.333, -0.355, -0.225], [-0.355, 11.829, -0.19], [-0.225, -0.19, 11.539]], "sites_fractional": [["O", 0.8023, 0.7813, 0.1301], ["O", 0.5944, 0.8678, 0.7261], ["O", 0.8222, 0.8096, 0.5549], ["O", 0.7718, 0.1374, 0.593], ["O", 0.3195, 0.5404, 0.5763], ["Ga", 0.2874, 0.6466, 0.8308], ["Ga", 0.6015, 0.3897, 0.9041], ["O", 0.1331, 0.2274, 0.3937], ["O", 0.9331, 0.6455, 0.3808], ["O", 0.6796, 0.6523, 0.6983], ["O", 0.1715, 0.3516, 0.597], ["O", 0.7795, 0.0523, 0.8449], ["Ga", 0.9504, 0.9145, 0.5718], ["O", 0.8282, 0.1459, 0.3353], ["Ga", 0.1779, 0.5056, 0.6536], ["O", 0.0203, 0.4049, 0.0031], ["Ga", 0.7543, 0.2288, 0.7328], ["O", 0.2551, 0.1452, 0.566], ["O", 0.7753, 0.3778, 0.6794], ["Ga", 0.4922, 0.1692, 0.8203], ["Ga", 0.8719, 0.4256, 0.0692], ["Ti", 0.2573, 0.2522, 0.6875], ["Ga", 0.5265, 0.1564, 0.3121], ["Ga", 0.917, 0.9645, 0.8553], ["Ga", 0.1745, 0.6686, 0.0955], ["O", 0.5493, 0.7811, 0.5165], ["O", 0.9584, 0.422, 0.3429], ["O", 0.9514, 0.301, 0.536], ["Ga", 0.2742, 0.2768, 0.3129], ["O", 0.678, 0.4725, 0.3101], ["Ti", 0.6578, 0.9345, 0.8582], ["O", 0.205, 0.9647, 0.3657], ["O", 0.286, 0.4535, 0.0362], ["Ga", 0.5759, 0.0237, 0.0618], ["O", 0.1901, 0.2891, 0.1815], ["Ga", 0.0368, 0.3322, 0.8592], ["Ti", 0.1403, 0.8394, 0.7281], ["O", 0.5877, 0.1731, 0.6938], ["O", 0.3529, 0.1422, 0.3046], ["O", 0.0463, 0.7873, 0.5534], ["Ga", 0.8026, 0.1783, 0.9597], ["Ga", 0.0963, 0.9054, 0.0301], ["Ga", 0.9302, 0.664, 0.5508], ["Ga", 0.1435, 0.0793, 0.4602], ["O", 0.9227, 0.6647, 0.7236], ["Ga", 0.3304, 0.394, 0.8966], ["O", 0.4799, 0.4444, 0.192], ["O", 0.4587, 0.2992, 0.9099], ["O", 0.8733, 0.5463, 0.1711], ["O", 0.6034, 0.8769, 0.0017], ["Ga", 0.0334, 0.6116, 0.835], ["O", 0.1907, 0.2905, 0.8377], ["Ga", 0.6774, 0.4948, 0.6288], ["Ga", 0.1512, 0.4115, 0.1112], ["Ga", 0.5506, 0.6089, 0.8229], ["O", 0.3016, 0.8786, 0.7487], ["O", 0.4268, 0.6137, 0.3527], ["O", 0.4306, 0.7004, 0.7783], ["O", 0.6985, 0.4327, 0.037], ["O", 0.9836, 0.0453, 0.4918], ["Ga", 0.4241, 0.5489, 0.0885], ["Ga", 0.5141, 0.4808, 0.3573], ["O", 0.907, 0.233, 0.8367], ["Ga", 0.917, 0.4317, 0.6232], ["O", 0.3156, 0.7629, 0.5332], ["O", 0.4831, 0.0381, 0.1825], ["O", 0.5453, 0.0488, 0.9039], ["O", 0.1144, 0.8429, 0.88], ["O", 0.3329, 0.6784, 0.125], ["O", 0.0586, 0.7701, 0.1109], ["Ga", 0.9097, 0.6839, 0.0987], ["O", 0.3964, 0.3253, 0.6761], ["O", 0.5845, 0.0341, 0.4126], ["O", 0.1741, 0.9472, 0.5868], ["Ga", 0.4382, 0.7261, 0.2465], ["Ga", 0.8027, 0.6895, 0.8299], ["O", 0.3827, 0.3752, 0.3955], ["O", 0.4387, 0.9635, 0.5845], ["Ga", 0.312, 0.0188, 0.655], ["O", 0.2342, 0.9521, 0.1182], ["O", 0.5518, 0.6732, 0.153], ["O", 0.0208, 0.4585, 0.7663], ["O", 0.4727, 0.5224, 0.94], ["O", 0.1807, 0.4806, 0.3909], ["Ga", 0.8314, 0.517, 0.3513], ["Ga", 0.1863, 0.8313, 0.4634], ["O", 0.5657, 0.2481, 0.4415], ["Ga", 0.6609, 0.7455, 0.0635], ["Ga", 0.7736, 0.1838, 0.2011], ["Ga", 0.2966, 0.6216, 0.4454], ["Ga", 0.61, 0.1419, 0.5394], ["O", 0.9112, 0.6265, 0.9417], ["O", 0.686, 0.2582, 0.8803], ["O", 0.9981, 0.9442, 0.7239], ["Ga", 0.6783, 0.7836, 0.6134], ["Ga", 0.6273, 0.3939, 0.172], ["O", 0.5524, 0.4859, 0.5213], ["O", 0.9884, 0.0047, 0.993], ["Ga", 0.8792, 0.1641, 0.481], ["O", 0.1613, 0.673, 0.7247], ["O", 0.1812, 0.7023, 0.3606], ["O", 0.6713, 0.6637, 0.9243], ["O", 0.8546, 0.2714, 0.0949], ["O", 0.1126, 0.5499, 0.1761], ["Ga", 0.4976, 0.9074, 0.4482], ["Ti", 0.3219, 0.9904, 0.2424], ["O", 0.6213, 0.2421, 0.205], ["O", 0.7307, 0.0838, 0.0767], ["O", 0.3379, 0.1261, 0.772], ["Ga", 0.4245, 0.8127, 0.6568], ["O", 0.811, 0.5337, 0.5313], ["O", 0.0398, 0.5252, 0.5582], ["Ga", 0.0679, 0.5776, 0.328], ["Ga", 0.4078, 0.4145, 0.5531], ["Ti", 0.0762, 0.3666, 0.4432], ["O", 0.5929, 0.4682, 0.768], ["O", 0.2776, 0.4954, 0.7894], ["O", 0.1701, 0.6337, 0.9391], ["O", 0.4084, 0.8645, 0.3102], ["O", 0.7984, 0.8455, 0.8514]]}, "run_times": ["r²SCAN and HSE06 on the channel's crystal in our DFT code (4 atoms): 11 s on 16 vCPUs (Intel Xeon).", "melt, quench and vibrations of the glass with PET-MAD, 6 runs (120 atoms): 1,070 to 3,274 s each on 4 vCPUs (AMD EPYC, Intel Xeon).", "r²SCAN relaxation of the glass in our DFT code, 6 runs (120 atoms): 166 to 704 s each on 16 vCPUs (AMD EPYC, Intel Xeon).", "levels of the glass in our DFT code, once with HSE06 and twice with dielectric-dependent PBE0, 6 runs (120 atoms): 421 to 1,448 s each on 16 vCPUs (AMD EPYC, Intel Xeon).", "melt and quench of the insulator on the channel with PET-MAD, 10 runs (302 atoms): 1,034 to 2,246 s each on 16 vCPUs (AMD EPYC, Intel Xeon).", "r²SCAN relaxation of the stack in our DFT code, 10 runs (392 atoms): 393 to 723 s each on 16 vCPUs (AMD EPYC, Intel Xeon)."]}